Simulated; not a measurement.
{"formula": "Mg(ClO4)2", "space_group": "P2_1/c", "property": "electronic permittivity and Born charges", "method": {"name": "HSE06 perturbation theory, with the ions held, on the structure from r²SCAN", "program": "dft", "known_error": "In our tests of HSE06 on 19 crystals without moments, the electronic permittivity was typically 2% from the measured one, and at worst 35% too low."}, "notes": ["The indices and the reflectance, at normal incidence, hold well below the gap and above the vibrations, and the polarisability is by Clausius and Mossotti's relation. A single permittivity is a mean over directions, and the single index and the reflectance follow from the mean electronic permittivity. The principal indices are listed lowest first, and the birefringence is their spread.", "Tensors have x along a and y in the plane of a and b, and a Born tensor is that of the atom at its site's listed position, with a row for each direction of the field. An element's sites are numbered in the structure's order.", "The structure's stability wasn't tested in HSE06.", "The remaining notes are on the crystal's structure and ground state.", "The gap in r²SCAN is typically 20 to 30% too narrow, by our tests."], "structure": {"cell": {"a": 4.874, "b": 8.482, "c": 7.865, "beta": 119.54}, "sites": [["Mg", "2a", 0, 0, 0], ["Cl", "4e", 0.308, 0.1705, 0.7491], ["O", "4e", 0.0621, 0.1199, 0.7906], ["O", "4e", 0.2765, 0.1606, 0.2158], ["O", "4e", 0.2882, 0.09, 0.5865], ["O", "4e", 0.388, 0.6441, 0.5749]], "relaxed_in": "r²SCAN", "starting_structure": "a measured one from the Crystallography Open Database"}, "values": {"electronic_permittivity": 2.27, "refractive_index": 1.51, "principal_refractive_indices": [1.502, 1.506, 1.508], "birefringence": 0.006, "reflectance_below_the_gap": 0.041, "electronic_polarisability_Å3_per_formula_unit": 10.0, "electronic_permittivity_tensor": [[2.27, 0, -0.01], [0, 2.27, 0], [-0.01, 0, 2.26]], "born_charges_e": [{"site": "Mg", "mean": 2.46, "tensor": [[2.56, 0.09, -0.27], [0.18, 2.55, 0.28], [0.3, -0.26, 2.28]]}, {"site": "Cl", "mean": 3.5, "tensor": [[3.51, -0.14, 0.12], [0.01, 3.49, -0.21], [-0.18, -0.33, 3.51]]}, {"site": "O1", "mean": -1.27, "tensor": [[-1.92, -0.45, 0.45], [-0.52, -0.93, 0.22], [0.42, 0.24, -0.97]]}, {"site": "O2", "mean": -1.27, "tensor": [[-0.73, -0.12, -0.02], [-0.11, -2.13, -0.5], [-0.03, -0.52, -0.94]]}, {"site": "O3", "mean": -0.92, "tensor": [[-0.74, 0.17, 0.26], [0.18, -0.85, -0.29], [0.26, -0.28, -1.19]]}, {"site": "O4", "mean": -1.27, "tensor": [[-1.4, -0.31, -0.68], [-0.28, -0.86, -0.27], [-0.63, -0.31, -1.55]]}]}, "ground_state": {"method": "r²SCAN", "program": "dft", "energy_above_hull_meV_per_atom": 83, "magnetic_order": "none"}, "run_times": {"this_property": ["HSE06 single point (22 atoms, 12 k-points): 13 s on 16 vCPUs (AMD EPYC).", "HSE06 DFPT permittivity and Born charges with their ground state (22 atoms, 12 k-points, further k-points of its own for the field's response): 55 s on 16 vCPUs (AMD EPYC).", "Together these used 18 vCPU-minutes."]}}